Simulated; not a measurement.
{"formula": "LaY3S6", "space_group": "P2_1/m", "property": "band gap", "method": {"name": "HSE06, without phonons or spin–orbit coupling, but for the values that name the coupling", "program": "dft", "known_error": "In our tests on 150 semiconductors to which it gave 1 to 4 eV, HSE06 missed the measured gap by 0.3 eV on average, and was up to about 1 eV too narrow in ionic ones."}, "structure": {"cell": {"a": 11.123, "b": 4.021, "c": 11.392, "beta": 108.74}, "sites": [["La", "2e", 0.0506, 0.25, 0.1949], ["Y", "2e", 0.1614, 0.25, 0.5876], ["Y", "2e", 0.4438, 0.25, 0.333], ["Y", "2e", 0.6795, 0.25, 0.0016], ["S", "2e", 0.1196, 0.25, 0.9628], ["S", "2e", 0.3938, 0.25, 0.5572], ["S", "2e", 0.4776, 0.25, 0.1109], ["S", "2e", 0.7315, 0.25, 0.7709], ["S", "2e", 0.8031, 0.25, 0.2515], ["S", "2e", 0.9179, 0.25, 0.5925]], "relaxed_in": "r²SCAN", "starting_structure": "a calculated one from the Materials Project"}, "values": {"band_gap_eV": 1.88, "gap_type": "direct", "valence_top_at": "Γ", "conduction_bottom_at": "Γ", "least_direct_gap_eV": 1.88, "band_gap_with_spin_orbit_eV": 1.87}, "ground_state": {"method": "r²SCAN", "program": "dft", "energy_above_hull_meV_per_atom": 0, "band_gap_eV": 1.42, "magnetic_order": "none"}, "notes_on_the_results": {"notes": ["The gap with spin–orbit coupling is HSE06's, less the 0.01 eV that the coupling takes from the gap in r²SCAN on this structure."]}, "run_times": {"this_property": ["HSE06 single point (20 atoms, 36 k-points): 30 min on 32 vCPUs (Intel Xeon).", "r²SCAN+SOC single point with band energies (20 atoms, 20 k-points, with a search for the band edges): 17 min on 16 vCPUs (AMD EPYC).", "Together these used 20 vCPU-hours.", "Of these, the runs added for a study of the band edges with spin–orbit coupling used 4.6 vCPU-hours."]}}